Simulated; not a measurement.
{"formula": "Hf2IrZn", "space_group": "P2_1/m", "property": "orbital make-up of the electronic states", "method": {"name": "r²SCAN, with Löwdin's projections of the states", "program": "our DFT code", "known_error": "In our tests on 61 crystals, our DFT code and VASP agreed within 0.05 eV on a centre and 1 point on a share nine times in ten, but another choice of orbitals often changes a share by 10 to 60% of itself, and typically moves a centre by 0.1 eV, or by 0.3 for an early metal's d and 0.7 for a metal's p."}, "notes": ["Our DFT code projects the states on free atoms' orbitals, made orthogonal by Löwdin's method, and our own script averages over energy, so counts and shares are approximate.", "A shell's centre is the mean energy of the middle 80% of its filled states, over all its element's atoms, and its marks are the means around their 10% and 90% points. Its count includes its share of the bonds, so a formally empty shell has one too.", "In our tests against measurement (in arXiv:1505.05245 and arXiv:2007.11150), r²SCAN put the d states of Zn and Cd 1.6 to 3.2 eV too high.", "Energies are from the Fermi level, and states are counted down to −12 eV, or −17 for Hf 5d and Zn 3d. A shell may have gaps between its marks, so its centre is a mean and needn't be a level. Weight in a distant band can pull a mark far out, and the centre too.", "Densities of states are of both spins, and are converged to about 5%, except beside narrow peaks and in dips. Those at the Fermi level are averaged over about 0.1 eV, so beside a steep edge they take in its tail.", "The rest of the states lies in shells that aren't named, such as most elements' outer s, or in no orbital, as between the atoms. Most metals' empty p shells aren't projected on, so their neighbours' counts and shares take in part of that weight.", "These states are calculated without spin–orbit coupling, which would split Hf 5d and Ir 5d."], "structure": {"cell": {"a": 5.543, "b": 4.335, "c": 6.661, "beta": 114.58}, "sites": [["Hf", "2e", 0.1927, 0.25, 0.4186], ["Hf", "2e", 0.2374, 0.25, 0.9076], ["Ir", "2e", 0.6534, 0.25, 0.2977], ["Zn", "2e", 0.6854, 0.25, 0.7965]], "relaxed_in": "r²SCAN", "starting_structure": "a guess, made by putting other elements into another crystal's structure, and relaxing or resizing it with learned potentials"}, "values": {"filled_shells": {"Hf 5d": {"electrons_per_atom": 3.2, "centre_eV": -2.5, "lower_mark_eV": -5.4, "upper_mark_eV": -0.4}, "Ir 5d": {"electrons_per_atom": 7.9, "centre_eV": -3.38, "lower_mark_eV": -4.6, "upper_mark_eV": -2.0}, "Zn 3d": {"electrons_per_atom": 9.9, "centre_eV": -7.48, "lower_mark_eV": -7.6, "upper_mark_eV": -7.3}}, "states_at_the_fermi_level_per_eV_per_atom": 0.43, "mean_states_per_eV_per_atom_in_ranges_from_the_fermi_level": {"−1.5 to 0 eV": 0.65, "−0.3 to 0 eV": 0.55, "0 to 0.3 eV": 0.34, "0 to 1.5 eV": 0.58}, "shares_at_the_fermi_level_percent": {"Hf 5d": 64, "Ir 5d": 10, "Zn 3d": 1, "the rest": 25}, "states_at_the_fermi_level_per_eV_per_atom_of_its_element": {"Hf 5d": 0.55, "Ir 5d": 0.17, "Zn 3d": 0.015}}, "ground_state": {"method": "r²SCAN", "program": "our DFT code", "energy_above_hull_meV_per_atom": 0, "magnetic_order": "none"}, "notes_on_the_results": {"notes": ["Within 1.5 eV of the Fermi level the density of states, per eV and atom and averaged over about 0.1 eV, is highest (0.86) at −0.90 eV. It stays above half of that from −1.63 to −0.03 eV, which reaches beyond those 1.5 eV. Within 1.5 eV of the Fermi level it is lowest (0.32) at +0.25 eV."]}, "run_times": {"this_property": ["Our DFT code, r²SCAN single point with density of states (8 atoms, 336 k-points, 2,145-point k-mesh for the density of states): 41 s on 16 vCPUs (AMD EPYC)."]}}